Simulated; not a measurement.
{"material": "amorphous Sb₃₈Te₄₆Se₁₆", "family": "selector and phase-change alloys", "design": {"base": "Te", "second": "Sb", "second_percent": 38, "third": "Se", "third_percent": 16, "fourth": null, "fourth_percent": 0}, "nominal_atomic_percent": {"Sb": 38.0, "Se": 16.0, "Te": 46.0}, "method": "One cell of this glass, which learned potentials quenched from the melt and DFT then relaxed. One cell's values scatter about the glass's. The melts were cooled under a load, which was chosen to bring six trial glasses near their measured densities. So fast a quench leaves more disorder than a real glass has, and the composition may really crystallise or unmix. The cells were relaxed in r²SCAN+rVV10 at one k-point, without spin, first by VASP and then more tightly by our DFT code, which moved this cell's atoms by up to 0.17 Å. The density, the neighbours, the spectrum and HSE06's levels are our DFT code's, of the cells as it left them. The moduli, the formation energy and any dielectric constant are VASP's, of the cells as VASP had left them. A cell counts as relaxed if no force is over 0.15 eV/Å. A learned potential proposes how the ions follow a strain or a field, and directions in which it slides are pinned. That can leave one cell's modulus a fifth too high. The moduli are Voigt's averages, an upper bound. Neighbours are counted within 0.4 Å of the sum of their covalent radii but not across four-membered rings, and their means are over the atoms. The mean bond length averages each kind of bond's median. The formation energy is from the elements' crystals and molecules, whose runs had their own cutoff and k-meshes, with no correction. The electrons' responses are plain r²SCAN's. The spectrum is our DFT code's, of independent electrons on a 2×2×2 mesh, with the empty bands raised by HSE06's shift. Tauc's line is fitted where α is 100,000 to 400,000 per cm. The index is at 1550 nm, from that spectrum alone. The index leaves out the defects' absorption, below the Tauc gap or under 0.25 eV in r²SCAN. From that cut up to the foot of the range of Tauc's fit, or to 0.2 eV above the cut if that is higher, ε₂ is capped by a curve of Tauc's form, (1 − cut/E)², which is scaled to meet the spectrum there, so that ε₂ falls to zero with no step. That shape is a choice. The cut, and the share of ε₂ that the cap keeps, are the whole glass's. A nearly gapless cell's index can be a fifth from the others'. In plain r²SCAN this cell's gap is 0.77 eV at Γ, but 0.66 eV on the spectrum's mesh, so a gap at Γ overstates its band gap.", "check_against_measurements": {"summary": "Against measurements on chalcogenide films and glasses, this method's mean error, and its root-mean-square error in a change, were: density 3% low and 4% (32 cases, and 1 with no value); Young's modulus 14% low and 20% (32 cases); index 7% high and 11% (18 cases); dielectric constant κ 4% high and 24% (8 cases, and 2 with no value); Tauc gap 22% low and 29% (27 cases). Over amorphous materials of all sorts, they were 1% high and 2% for 50 bond lengths, and 1% high and 13% for 53 coordination numbers. Between like materials the Tauc gap did no better than predicting no change. There were too few cases to judge dielectric constant κ. No formation energy or thermal conductivity was compared. The check didn't have the cap on the spectrum, or our DFT code's relaxation, spectra and levels, so the errors with those are untested.", "properties": {"density": {"bar": "met", "least_change_taken_as_resolved": "10%"}, "Young's modulus": {"bar": "missed, with an error in a change of 20%, against a bar of 13% and 44% for predicting no change", "least_change_taken_as_resolved": "22%"}, "refractive index": {"bar": "missed, with an error in a change of 11%, against a bar of 3.5% and 22% for predicting no change", "least_change_taken_as_resolved": "13%"}, "mean bond length": {"bar": "missed, with an error in a change of 2.7% among films, against a bar of 2% and 22% for predicting no change", "least_change_taken_as_resolved": "4%"}, "mean coordination number": {"bar": "missed, with an error in a change of 13% (15% among films), against a bar of 10% and 69% for predicting no change", "least_change_taken_as_resolved": "17%"}}, "failed": {"Tauc gap, between like materials": "an error in a change of 29%, against a bar of 9% and 24% for predicting no change"}}, "atoms_in_the_cell": {"Sb": 38, "Se": 16, "Te": 46}, "density_g_per_cm3": 5.619, "youngs_modulus_gpa": null, "mean_coordination": 2.56, "mean_bond_length_angstrom": 2.82, "formation_energy_ev_per_atom": -0.047, "refractive_index": 4.263, "tauc_gap_ev": 0.889, "bulk_modulus_gpa": null, "shear_modulus_gpa": null, "hse06_gap_between_levels_at_gamma_ev": 1.051, "failures": ["It gave no response to a field. The electrons didn't reach self-consistency."], "structure_from_the_learned_potential": {"cubic_cell_side_angstrom": 14.956, "positions_angstrom": {"Sb": [[4.269, 0.399, 7.28], [10.387, 12.49, 10.449], [1.598, 6.956, 5.857], [11.634, 12.719, 6.318], [7.42, 6.308, 5.69], [11.113, 2.198, 6.331], [11.669, 6.578, 7.227], [14.322, 3.494, 14.136], [3.46, 9.273, 3.097], [14.355, 9.363, 7.409], [3.973, 13.446, 14.788], [5.906, 12.324, 9.812], [6.048, 5.107, 11.545], [8.455, 11.894, 1.034], [8.217, 0.271, 7.527], [3.31, 3.839, 7.907], [7.992, 9.452, 11.793], [14.906, 6.87, 0.609], [7.817, 10.982, 4.724], [14.468, 10.911, 3.708], [2.893, 0.33, 11.687], [0.286, 8.208, 11.472], [4.298, 2.511, 14.362], [3.719, 12.877, 3.899], [4.165, 10.972, 11.825], [12.987, 14.558, 12.74], [11.971, 13.852, 1.527], [0.697, 13.808, 6.306], [8.972, 3.67, 13.857], [12.056, 6.331, 3.28], [7.047, 6.933, 1.78], [10.939, 7.774, 14.437], [4.18, 7.733, 9.165], [0.664, 3.279, 5.145], [11.231, 1.734, 1.286], [8.873, 5.199, 9.198], [2.005, 5.565, 11.945], [7.883, 2.722, 3.965]], "Se": [[2.048, 1.146, 14.031], [5.409, 11.36, 14.154], [14.364, 5.477, 5.796], [13.805, 13.374, 4.183], [6.219, 5.138, 3.575], [1.211, 7.914, 3.303], [13.476, 5.93, 13.462], [1.094, 2.353, 7.53], [13.024, 7.868, 9.056], [5.881, 5.648, 8.846], [10.016, 11.656, 3.016], [3.232, 4.967, 5.367], [6.283, 11.124, 2.647], [2.355, 0.035, 4.566], [9.306, 7.489, 7.919], [11.797, 2.318, 13.739]], "Te": [[5.683, 0.265, 13.25], [9.76, 0.368, 4.561], [4.561, 1.937, 2.235], [8.546, 1.4, 0.558], [2.084, 4.98, 14.798], [1.161, 9.346, 13.906], [4.396, 7.773, 0.961], [13.734, 11.914, 11.626], [2.169, 11.64, 1.759], [12.525, 8.763, 1.599], [9.179, 12.188, 7.897], [13.579, 11.982, 8.262], [0.039, 0.685, 10.793], [6.21, 13.836, 5.888], [13.554, 10.716, 14.139], [10.65, 9.698, 11.07], [1.765, 5.996, 8.844], [14.553, 3.384, 11.247], [4.267, 7.445, 12.085], [2.738, 13.412, 8.567], [13.264, 1.763, 4.611], [6.444, 4.887, 14.642], [10.287, 0.904, 9.942], [4.787, 7.914, 5.864], [6.082, 0.574, 9.516], [12.287, 9.69, 5.336], [12.28, 0.175, 8.098], [10.918, 12.568, 14.172], [5.624, 14.342, 2.229], [1.713, 9.817, 9.667], [8.747, 6.532, 11.767], [6.946, 2.857, 6.625], [6.732, 9.558, 9.222], [2.049, 12.655, 12.601], [9.927, 4.6, 4.798], [8.473, 9.205, 0.019], [3.688, 3.274, 11.088], [14.414, 14.528, 0.222], [5.313, 10.61, 6.345], [11.632, 4.361, 8.953], [8.719, 8.301, 4.109], [1.561, 11.151, 5.689], [10.119, 5.703, 1.294], [7.98, 2.68, 11.397], [13.985, 4.566, 2.183], [7.898, 12.58, 11.874]]}}, "structure_relaxed_by_dft": {"cubic_cell_side_angstrom": 15.147, "positions_angstrom": {"Sb": [[4.32, 0.436, 7.305], [10.589, 12.561, 10.422], [1.517, 7.008, 5.961], [11.813, 12.817, 6.375], [7.65, 6.442, 5.696], [11.196, 2.21, 6.394], [11.893, 6.801, 7.531], [14.224, 3.359, 14.389], [3.481, 9.38, 3.195], [14.569, 9.59, 7.602], [4.1, 13.527, 15.001], [5.806, 12.722, 9.945], [6.063, 5.274, 11.711], [8.49, 11.967, 0.851], [8.184, 0.444, 7.567], [3.226, 3.922, 7.893], [8.184, 9.746, 12.01], [0.111, 6.802, 0.622], [8.16, 11.102, 4.59], [14.789, 11.079, 3.784], [3.022, 0.224, 11.873], [1.011, 8.331, 11.624], [4.37, 2.392, 14.6], [3.97, 12.992, 4.006], [4.249, 11.14, 11.962], [13.092, 14.755, 12.822], [12.101, 14.173, 1.536], [0.776, 13.94, 6.285], [8.879, 3.952, 14.137], [12.202, 6.427, 3.277], [7.024, 7.105, 1.748], [11.399, 7.663, 14.555], [4.024, 7.751, 9.272], [0.595, 3.319, 5.136], [11.217, 1.851, 1.351], [9.01, 5.399, 9.401], [1.868, 5.053, 12.191], [8.006, 2.841, 3.911]], "Se": [[2.115, 1.106, 14.163], [5.518, 11.456, 14.28], [14.506, 5.502, 5.866], [14.161, 13.566, 4.198], [6.38, 5.313, 3.614], [1.2, 8.053, 3.445], [13.746, 5.976, 13.697], [1.109, 2.362, 7.507], [13.285, 8.085, 9.311], [5.879, 5.834, 9.108], [10.125, 11.606, 2.808], [3.173, 5.04, 5.419], [6.392, 11.152, 2.716], [2.578, 15.098, 4.684], [9.448, 7.611, 8.073], [11.789, 2.434, 13.991]], "Te": [[5.75, 0.191, 13.395], [9.803, 0.447, 4.649], [4.741, 1.842, 2.258], [8.599, 1.477, 0.424], [2.123, 4.757, 15.012], [1.072, 9.634, 14.144], [4.33, 7.854, 1.023], [13.845, 12.164, 11.832], [2.337, 11.755, 1.876], [12.865, 8.76, 1.538], [9.375, 12.385, 7.847], [13.705, 12.208, 8.391], [0.036, 0.536, 11.016], [6.255, 13.856, 6.214], [13.635, 10.827, 14.251], [10.726, 9.716, 11.011], [1.634, 5.961, 9.008], [14.652, 3.234, 11.456], [3.787, 7.555, 12.204], [2.883, 13.598, 8.682], [13.383, 1.804, 4.685], [6.361, 5.035, 15.0], [10.463, 0.733, 10.0], [4.922, 7.809, 6.011], [6.101, 0.762, 9.598], [12.575, 9.867, 5.424], [12.422, 0.226, 8.143], [10.939, 12.887, 14.444], [5.835, 14.441, 2.316], [1.76, 10.243, 9.773], [8.786, 6.681, 11.982], [6.965, 2.954, 6.538], [6.463, 9.886, 9.283], [2.158, 12.824, 12.844], [10.088, 4.666, 4.746], [8.721, 9.334, 14.866], [3.806, 3.28, 11.23], [14.472, 14.83, 0.158], [5.61, 10.415, 6.642], [11.729, 4.56, 9.227], [9.019, 8.428, 4.183], [1.633, 11.283, 5.827], [10.273, 5.83, 1.32], [7.804, 2.959, 11.695], [14.137, 4.63, 2.205], [8.124, 12.795, 11.878]]}}, "structure_as_vasp_had_left_it": {"cubic_cell_side_angstrom": 15.141, "positions_angstrom": {"Sb": [[4.295, 0.448, 7.307], [10.635, 12.527, 10.387], [1.514, 6.995, 5.972], [11.815, 12.828, 6.348], [7.676, 6.42, 5.695], [11.148, 2.203, 6.41], [11.888, 6.778, 7.524], [14.245, 3.354, 14.414], [3.497, 9.367, 3.199], [14.569, 9.57, 7.594], [4.107, 13.524, 14.995], [5.801, 12.741, 9.928], [6.063, 5.269, 11.706], [8.468, 11.963, 0.864], [8.163, 0.456, 7.513], [3.221, 3.906, 7.906], [8.182, 9.779, 11.992], [0.122, 6.837, 0.637], [8.164, 11.091, 4.601], [14.803, 11.059, 3.772], [3.028, 0.225, 11.879], [1.007, 8.322, 11.632], [4.37, 2.408, 14.603], [3.962, 12.984, 4.004], [4.254, 11.134, 11.955], [13.064, 14.803, 12.834], [12.095, 14.199, 1.57], [0.769, 13.919, 6.298], [8.902, 3.968, 14.095], [12.193, 6.42, 3.286], [7.057, 7.112, 1.719], [11.432, 7.64, 14.527], [4.019, 7.754, 9.27], [0.584, 3.302, 5.138], [11.209, 1.886, 1.362], [8.981, 5.385, 9.386], [1.863, 5.052, 12.18], [7.926, 2.864, 3.851]], "Se": [[2.122, 1.094, 14.181], [5.536, 11.454, 14.271], [14.486, 5.489, 5.869], [14.167, 13.554, 4.198], [6.372, 5.308, 3.594], [1.202, 8.055, 3.443], [13.75, 5.988, 13.702], [1.096, 2.343, 7.516], [13.277, 8.07, 9.311], [5.857, 5.816, 9.09], [10.128, 11.598, 2.812], [3.16, 5.017, 5.417], [6.394, 11.149, 2.715], [2.577, 15.092, 4.697], [9.436, 7.603, 8.04], [11.786, 2.452, 13.993]], "Te": [[5.761, 0.205, 13.389], [9.761, 0.425, 4.67], [4.756, 1.858, 2.284], [8.59, 1.503, 0.421], [2.111, 4.749, 15.011], [1.015, 9.64, 14.151], [4.341, 7.84, 1.019], [13.823, 12.197, 11.837], [2.341, 11.759, 1.872], [12.864, 8.753, 1.542], [9.372, 12.397, 7.817], [13.7, 12.197, 8.383], [0.034, 0.546, 11.021], [6.25, 13.847, 6.233], [13.559, 10.883, 14.269], [10.725, 9.654, 10.983], [1.618, 5.956, 9.01], [14.639, 3.248, 11.463], [3.798, 7.555, 12.208], [2.88, 13.585, 8.695], [13.34, 1.808, 4.688], [6.367, 5.029, 14.97], [10.585, 0.64, 10.062], [4.906, 7.786, 5.995], [6.079, 0.764, 9.603], [12.588, 9.835, 5.414], [12.469, 0.224, 8.102], [10.936, 12.921, 14.452], [5.845, 14.442, 2.328], [1.763, 10.244, 9.783], [8.757, 6.686, 11.958], [6.896, 2.944, 6.496], [6.455, 9.875, 9.294], [2.153, 12.812, 12.857], [10.06, 4.642, 4.726], [8.735, 9.341, 14.856], [3.798, 3.26, 11.222], [14.468, 14.872, 0.195], [5.614, 10.39, 6.631], [11.71, 4.543, 9.239], [9.02, 8.414, 4.157], [1.649, 11.264, 5.829], [10.278, 5.812, 1.304], [7.838, 2.958, 11.644], [14.145, 4.631, 2.214], [8.158, 12.809, 11.848]]}}, "notes_on_the_results": {"why_null": "Values of youngs_modulus_gpa, bulk_modulus_gpa and shear_modulus_gpa that aren't known to be sound are left out."}, "run_times": ["melt and quench on a learned NEP in LAMMPS, and an anneal on PET-MAD-S 1.6, 6 runs (100 atoms): 879 to 1,259 s each on 4 vCPUs (AMD EPYC).", "r²SCAN+rVV10 relaxation in our DFT code, 6 runs (100 atoms): 107 to 297 s each on 8 vCPUs (AMD EPYC, Intel Xeon).", "r²SCAN optical spectrum and HSE06 levels in our DFT code, 6 runs (100 atoms): 133 to 280 s each on 16 vCPUs (AMD EPYC, Intel Xeon)."]}